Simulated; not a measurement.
{"formula": "NiAu3Zn6", "space_group": "P2_1/m", "property": "orbital make-up of the electronic states", "method": {"name": "r²SCAN, with Löwdin's projections of the states", "program": "our DFT code", "known_error": "In our tests on 61 crystals, our DFT code and VASP agreed within 0.05 eV on a centre and 1 point on a share nine times in ten, but another choice of orbitals often changes a share by 10 to 60% of itself, and typically moves a centre by 0.1 eV, or by 0.3 for an early metal's d and 0.7 for a metal's p."}, "notes": ["Our DFT code projects the states on free atoms' orbitals, made orthogonal by Löwdin's method, and our own script averages over energy, so counts and shares are approximate.", "A shell's centre is the mean energy of the middle 80% of its filled states, over all its element's atoms, and its marks are the means around their 10% and 90% points. Its count includes its share of the bonds, so a formally empty shell has one too.", "In our tests against measurement (in arXiv:1505.05245 and arXiv:2007.11150), r²SCAN put the d states of Zn and Cd 1.6 to 3.2 eV too high.", "Energies are from the Fermi level, and states are counted down to −12 eV, or −17 for Zn 3d. A shell may have gaps between its marks, so its centre is a mean and needn't be a level. Weight in a distant band can pull a mark far out, and the centre too.", "Densities of states are of both spins, and are converged to about 5%, except beside narrow peaks and in dips. Those at the Fermi level are averaged over about 0.1 eV, so beside a steep edge they take in its tail.", "These states are calculated without spin–orbit coupling, which would split Au 5d."], "caution": "Some of these results are doubtful; see the notes after them.", "values": {"filled_shells": {"Ni 3d": {"electrons_per_atom": 9.1, "centre_eV": -1.56, "lower_mark_eV": -2.9, "upper_mark_eV": -0.7}, "Au 5d": {"electrons_per_atom": 9.8, "centre_eV": -5.26, "lower_mark_eV": -7.3, "upper_mark_eV": -3.7}, "Zn 3d": {"electrons_per_atom": 10.0, "centre_eV": -7.83, "lower_mark_eV": -8.4, "upper_mark_eV": -6.9}}, "states_at_the_fermi_level_per_eV_per_atom": 0.3, "mean_states_per_eV_per_atom_in_ranges_from_the_fermi_level": {"−1.5 to 0 eV": 0.54, "−0.3 to 0 eV": 0.32, "0 to 0.3 eV": 0.28, "0 to 1.5 eV": 0.25}, "shares_at_the_fermi_level_percent": {"Ni 3d": 20, "Au 5d": 7, "Zn 3d": 1, "the rest": 72}, "states_at_the_fermi_level_per_eV_per_atom_of_its_element": {"Ni 3d": 0.6, "Au 5d": 0.066, "Zn 3d": 0.006}}, "structure": {"cell": {"a": 7.356, "b": 4.398, "c": 9.644, "beta": 111.1}, "sites": [["Ni", "2e", 0.1091, 0.25, 0.0721], ["Au", "2e", 0.3366, 0.25, 0.8811], ["Au", "2e", 0.7061, 0.25, 0.4815], ["Au", "2e", 0.9152, 0.25, 0.2707], ["Zn", "2e", 0.1089, 0.25, 0.5728], ["Zn", "2e", 0.2961, 0.25, 0.3535], ["Zn", "2e", 0.4854, 0.25, 0.1737], ["Zn", "2e", 0.5016, 0.25, 0.6648], ["Zn", "2e", 0.7389, 0.25, 0.9733], ["Zn", "2e", 0.9251, 0.25, 0.7974]], "relaxed_in": "r²SCAN", "starting_structure": "a calculated one from the Alexandria database"}, "ground_state": {"method": "r²SCAN", "program": "our DFT code", "energy_above_hull_meV_per_atom": 38, "magnetic_order": "none"}, "notes_on_the_results": {"notes": ["Within 1.5 eV of the Fermi level the density of states, per eV and atom and averaged over about 0.1 eV, is highest (0.93) at −1.30 eV. It stays above half of that from −2.18 to −0.68 eV, which reaches beyond those 1.5 eV. Within 1.5 eV of the Fermi level it is lowest (0.20) at the upper end of that range.", "The rest of the states lies in shells that aren't named, such as most elements' outer s, or in no orbital, as between the atoms. At the Fermi level it is so large that the named shells are a poor description. Most metals' empty p shells aren't projected on, so their neighbours' counts and shares take in part of that weight."]}, "run_times": {"this_property": ["Our DFT code, r²SCAN single point with density of states (20 atoms, 160 k-points, 1,200-point k-mesh for the density of states): 2.8 min on 16 vCPUs (Intel Xeon)."]}}